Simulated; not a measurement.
{"formula": "AgPdF5", "space_group": "Immm", "property": "optical response and colour of a metal", "method": {"name": "r²SCAN", "program": "dft", "known_error": "In our tests on 21 metals, its reflectance near 633 nm missed the measured one by 4 percentage points in the median, but by 19 to 28 in copper, TiN and AuAl₂, and in an earlier test by 38 in VN."}, "notes": ["The spectrum is that of independent particles, without local fields or spin–orbit coupling. The free electrons' damping isn't calculated, but taken as 0.1 eV. The transitions between bands are smeared by 0.1 eV, and their lifetimes, which would smooth peaks and dips, are left out.", "A reflectance is a flat surface's at normal incidence, and the colour is that of its mirror reflection in daylight. They and ε are means over polarisations. The film is free-standing and has that mean ε, and the sunlight is AM1.5G. The sphere is far smaller than the wavelength, and a value for a range is a mean over photon energy.", "These are the figures of the magnetic order that is given, and can change much with that order. The plasma energy and colour can be far off if the moments are false.", "The lowest plasmon is taken as the first energy at which ε₁ rises through zero with an ε₂ under 2, or under 5 if that zero is sharp. The strongest peak of energy loss can lie far higher.", "The remaining notes are on the crystal's structure and ground state.", "Without a U, r²SCAN can turn an insulating oxide or halide with moments into a metal.", "r²SCAN can give a metal moments that are too large, or that the real one lacks, and can choose the wrong order."], "caution": "The crystal's structure or ground state is in some doubt; see the notes after the results.", "structure": {"cell": {"a": 3.987, "b": 6.517, "c": 8.118}, "sites": [["Ag", "2a", 0, 0, 0], ["Pd", "2c", 0.5, 0.5, 0], ["F", "2d", 0.5, 0, 0.5], ["F", "4h", 0, 0.2971, 0.5], ["F", "4i", 0, 0, 0.2595]], "relaxed_in": "r²SCAN", "starting_structure": "a calculated one from the Alexandria database"}, "values": {"unscreened_plasma_energy_of_free_electrons_eV": 2.91, "least_unscreened_plasma_energy_over_polarisations_eV": 1.03, "polarisation_of_plasmon_and_onset": "along a", "lowest_plasmon_eV": 2.87, "interband_onset_eV": null, "width_of_clear_window_above_plasmon_eV": 0.7, "reflectance_percent": {"450 nm": 38, "550 nm": 37, "633 nm": 33, "650 nm": 32}, "permittivity_at_633_nm": {"ε1": 2.7, "ε2": 5.9}, "interband_ε2": {"0.5 eV": 5.7, "0.75 eV": 4.6, "1 eV": 3.3, "1.25 eV": 2.7, "1.5 eV": 2.7, "2 eV": 6.1, "3 eV": 1.8, "5 eV": 1.1}, "colour_CIELAB": {"L*": 67, "a*": -2, "b*": -1, "C*": 2}, "sunlight_absorbed_by_an_opaque_piece_percent": 62, "daylight_through_a_10_nm_film_percent": 61, "width_of_hyperbolic_range_eV": 1.22, "absorption_of_a_small_sphere_in_water_um2_per_um3": {"400 to 700 nm": 36, "700 to 1350 nm": 17}, "mean_interband_ε2_from_800_to_2500_nm": 3.6}, "ground_state": {"method": "r²SCAN", "program": "dft", "energy_above_hull_meV_per_atom": 22, "magnetic_order": "ferromagnetic", "kind_of_order_is_decided_in_this_method": false}, "notes_on_the_results": {"notes": ["The free electrons' plasma energy is 2.91 eV (3.6 along a, 1.0 along b and 3.4 along c). The plasmon is given for light polarised along a, where the crystal conducts best. With the transitions between bands, the lowest plasmon lies at 2.87 eV, where that polarisation's ε₁ rises through zero and ε₂, with the free electrons' part, is 0.57. By axis, the lowest plasmons are: 2.87 eV along a, 7.33 eV (a zero at 0.46 eV is too damped) along b and 4.06 eV (a zero at 1.34 eV is too damped) along c.", "Up to 8 eV, the mean ε₂ of the transitions between bands has local peaks of 6.0 at 2.0 eV and 2.6 at 5.7 eV. For light polarised along a, the ε₂ of the transitions between bands is already over 1 at 0.3 eV, the lowest energy that is looked at, so no onset is given. But it falls under 1 higher up. Counting only energies below 5 eV, it stays there longest from 2.56 eV, and that stretch ends at 3.56 eV. It stays under 1 from the plasmon up to 3.56 eV, which is a clear window of 0.70 eV.", "At 633 nm, by axis, ε is −2.1 + 2.8i along a, 3.9 + 1.5i along b and 6.2 + 13i along c. Depending on the polarisation, it reflects 46% along a, 13% along b and 42% along c, a contrast of 33 points.", "Between 0.5 and 5 eV, a small sphere of it in water absorbs with its most prominent peak at 3.04 eV, where its cross-section for each volume is 79 μm² per μm³ and ε is −3.2 + 1.5i for the polarisation that absorbs most. The sphere's plasmon needs ε₁ near −3.5 and a small ε₂.", "From 0.57 eV to 1.79 eV the crystal is hyperbolic: ε₁ is negative for one polarisation and positive for another, and in both larger in size than ε₂. The loss matters least at 0.73 eV, where ε is −20 + 9.5i along a, 2.6 + 1.2i along b and −16 + 9.9i along c. Its lower end is set by the positive ε₁, and just beyond it ε is 1.5 + 1.6i along b. Its upper end is set by the negative ε₁, and just beyond it ε is −2.6 + 2.6i along a. The next widest such range is from 3.07 to 3.71 eV.", "The remaining notes are on the crystal's structure and ground state.", "The magnetic order is undecided, since the lowest states are too close to rank with confidence."]}, "run_times": {"this_property": ["r²SCAN single point with independent-particle optics (7 atoms, 864 k-points, 38 empty bands, spin-polarised): 6.2 min on 16 vCPUs (AMD EPYC)."]}}